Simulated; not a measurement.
{"property": "capture of carriers at a defect's level", "host": "4H-SiC", "formula": "SiC", "space_group": "P6_3mc", "defect": "Al on a site of Si next to Be on a site of Si", "symbol": "Al_Si–Be_Si", "level": "(0/-1)", "lies_on": "the hexagonal site of Si and the hexagonal site of Si", "series": ["Capture at the levels of Al_Si–Be_Si in 4H-SiC", "Capture at the (0/-1) level of Al_Si in 4H-SiC, alone and with a neighbouring defect", "Capture at the (0/-1) level of Be_Si in 4H-SiC, alone and with a neighbouring defect"], "method": "Every value is calculated by DFT, and not measured, in our plane-wave PAW DFT code. Each is under its method's name: the screened hybrid HSE06; DD-r²SCAN, which is r²SCAN with a share of 1/ε∞ = 0.151 of unscreened exact exchange; the middle-range hybrid HISS; or plain r²SCAN, whose gap is too narrow. The cell has 160 sites, on r²SCAN's lattice, with a shifted 2×2×2 k-mesh and smooth cutoffs centred on 390 eV (HSE06, DD-r²SCAN, HISS and r²SCAN). Each charge's start came from a search of many sites, shapes and spins in r²SCAN and HSE06, on an earlier build. HSE06 relaxed those starts. To find two states that a downhill path joins, one charge's structure is then given the other charge and relaxed. Each method relaxed both states at those spins, and followed each along the line through the minima, with closed shells kept unpolarised. Lower electronic states were searched for at both minima's structures, and not at the other points. The points take a looser SCF tolerance than the default, which moved a test's energy by under 0.2 meV. Where the carrier leaves its orbital on the defect, the difference of the two curves is extended as a straight line. Levels have Kumagai and Oba's correction (Phys. Rev. B 89, 195205), and count from that method's own band edges. The ions beyond the cell are added, as a second vibration that a point charge displaces, to the relaxation energies, Huang–Rhys factors, light, barriers and cross-sections. Cross-sections follow Alkauskas, Yan and Van de Walle (Phys. Rev. B 90, 075202), on each method's anharmonic curves. All take HSE06's electron–phonon coupling with the bands within 26 meV of the edge, uncorrected for the cell's charge, and a point charge's Sommerfeld factor at HSE06's harmonic mean mass. That analysis is by our own code. There is no spin–orbit coupling, dispersion term, vibrational entropy or narrowing of the gap by vibrations.", "lab_check": {"result": "This kind missed most of the marks that were set before it was compared with measurements. Only its levels passed. The figures are HSE06's, mostly for Si, Ge and GaN, and no gate oxide or silicon nitride was checked.", "levels": "Passed in HSE06 and DD-r²SCAN, and missed in the other two. 55 of 57 were found, and missed by 0.13 eV on average (10% of the gap), and by up to 0.67. DD-r²SCAN's missed by 0.13, HISS's by 0.18 and r²SCAN's by 0.28. Differences within a host missed by 0.14 eV, which is 90% of their mean size, though those over 0.2 eV had the right sign in 93% of pairs. The only three in oxides (Ga₂O₃ and ZnO) were all about 0.4 eV too shallow (34 to 71% of their depth). HSE06's gaps of GaN and AlN are 8% too narrow, and the other hybrids' 5 to 16% too wide. Oxides' gaps may be further off.", "relaxation_energies": "Missed. 20 were too large by 0.17 eV on average (53% of the measured mean), as an offset and not a factor, and the other hybrids' were larger still. In GaN about 0.07 eV of that comes from how the measured ones are defined. Changes within a host were good to 28%, and those over 0.1 eV had the right sign in 96% of pairs. Ten phonon energies were 37% too low, largely as they leave out the ions beyond the cell.", "light": "Missed. All 16 energies were too low, by 0.45 eV on average (17%; DD-r²SCAN's missed by 12% and HISS's by 11%) and by up to 1.3 in ZnO, though changes over 0.2 eV within a host all had the right sign. Ten widths in GaN were within 11% on average, but their order was unreliable.", "cross_sections": "Missed badly. 30 of 44 got a value. The 16 that release under three times their relaxation energy were off by a median factor of 10, and by up to 10⁵. The other 14 were off by a median factor of about 6,000, and by up to 10¹⁰ or more, nearly all too low, as were all 7 at attractive centres.", "barriers": "Missed. The cross-sections' own had a value for only 11, which missed by 0.02 eV on average, or as much as their size. Of the 16 classical barriers on the curves, 8 were under 0.1 eV, and the rest were 0.12 to 2.3 eV. So a high barrier or a small cross-section here doesn't show that the real capture is slow."}, "known_error": "A random sample, of 69 levels of 25 defects, was repeated in HSE06 in a cell about twice as large, at one k-point. In gaps over 2 eV the levels moved by 0.3% of the gap on average, the relaxation energies by 1.5% of their mean and the barriers by 5% of theirs. In narrower gaps those were 1.3%, 7% and 27%, the last mostly in a few cases. Cross-sections typically moved under twofold, but at worst by over 10⁵ (in Ge). By the later, fuller set of those repeats, about one in nine distances between the minima, and one in seven Huang–Rhys factors, moved by 10% or more. Searching 26 crossings in all coordinates changed their barriers by about 20% of their mean, and lowered 5 by over 0.1 eV. In a small cell, VASP's HSE06 repeated 172 sums of the two relaxation energies to 0.3% of their mean in the wider gaps, and to 0.5% in the narrower. In one more it ended in another electronic state, and was 55% higher. A barrier that rests on an extended curve is rough. Searching 61 defects again, with three times the random moves, found a lower state at 7 of their 183 stable charges (4%).", "definitions": "Q is the mass-weighted distance along the straight line from the higher charge's minimum (x = 0) to the lower's (x = 1). A charge's relaxation energy is its energy at the other's structure above its own minimum. Its phonon energy is from the cell's curvature along Q about that minimum, and its Huang–Rhys factor counts the phonons in its relaxation. A barrier on the curves is the least classical energy at which the two states meet, with the carrier at its band's edge. Tunnelling or a crossing off the line can make a real activation energy far lower, and a repulsive centre's field adds to it. Marcus's is (released − λ)²/4λ, for the mean relaxation energy λ, where the two are within twofold. A capture is inverted if it releases more than the final charge's relaxation energy. Light's energies are vertical ones, between the level and that band's edge. They're given where they lie in the gap and both charges keep the carrier on the defect, and don't show that it glows. A width is at half height, for a Gaussian. It takes one vibration along the line for all those in the cell, and so is narrower than they would give wherever soft and stiff ones both take part. A cross-section is for direct capture by many phonons alone, into one final structure, and is the coefficient over √(3kT/m), with the density-of-states mass. It leaves out capture through excited or hydrogen-like states, other vibrations, Auger capture and light, so a real one can be far larger. The carrier is taken to be in its band, though many oxides trap holes by themselves. A host's atom between the sites, with an empty site beside it, has sometimes just swung aside by about 1 Å, with its bonds whole. A small v is a vacancy.", "notes_with_values_in_HSE06_unless_they_name_another_method": ["Some of these results are doubtful; see the notes after them."], "band_gap_eV": {"HSE06": 3.14, "DD-r²SCAN": 3.5, "HISS": 3.68, "r²SCAN": 2.61}, "level_above_valence_band_eV": {"HSE06": 0.28, "DD-r²SCAN": 0.39, "HISS": 0.45}, "distance_between_the_minima_u½Å": {"HSE06": 0.93, "DD-r²SCAN": 0.99, "HISS": 1.24}, "longest_move_of_an_atom_Å": {"HSE06": 0.22, "DD-r²SCAN": 0.23, "HISS": 0.28}, "part_of_each_relaxation_energy_from_ions_beyond_the_cell_eV": 0.09, "states": [{"charge": 0, "net_spin_μB": 1, "structure_in_HSE06": "One Al lies on a 4-fold site of Si, with 4 C at 1.95 to 2.09 Å. One Be lies on a 4-fold site of Si, with 4 C at 1.75 to 2.20 Å. Those two atoms are 2.88 Å apart.", "relaxation_is_a_rough_one_from_an_extended_curve_in": "HSE06, DD-r²SCAN and HISS", "relaxation_energy_eV": {"HSE06": 0.26, "DD-r²SCAN": 0.27, "HISS": 0.54}, "phonon_energy_meV": {"HSE06": 45, "DD-r²SCAN": 46, "HISS": 52}, "Huang_Rhys_factor": {"HSE06": 4.5, "DD-r²SCAN": 4.7, "HISS": 9.3}}, {"charge": -1, "net_spin_μB": 2, "structure_in_HSE06": "One Al lies on a 4-fold site of Si, with 4 C at 1.96 to 2.02 Å. One Be lies on a 4-fold site of Si, with 4 C at 1.77 to 2.20 Å. Those two atoms are 3.03 Å apart.", "relaxation_energy_eV": {"HSE06": 0.34, "DD-r²SCAN": 0.37}, "phonon_energy_meV": {"HSE06": 56, "DD-r²SCAN": 57, "HISS": 61}, "Huang_Rhys_factor": {"HSE06": 5.3, "DD-r²SCAN": 5.6, "HISS": 7.5}}], "electron_capture": {"reaction": "Al_Si–Be_Si(0) + e⁻ → Al_Si–Be_Si(-1)", "centre": "neutral", "energy_released_eV": {"HSE06": 2.86, "DD-r²SCAN": 3.12, "HISS": 3.23}, "barrier_rests_on_an_extended_curve_in": "HSE06, DD-r²SCAN and HISS", "barrier_on_the_curves_eV": {"HSE06": "over 2.5", "DD-r²SCAN": "over 2.5", "HISS": "over 2.5"}, "Marcus's_barrier_eV": {"HSE06": "over 2.5", "DD-r²SCAN": "over 2.5", "HISS": "over 2.5"}, "emitted_light_eV": {"HSE06": 2.51, "DD-r²SCAN": 2.75, "HISS": 2.73}, "its_width_at_0_K_eV": {"HSE06": 0.35, "DD-r²SCAN": 0.35}, "doubts_on_the_cross_section": "In HSE06 the capture releases over three times its relaxation energy, where one vibration gives far too little, and other routes usually take over.", "direct_multiphonon_cross_section_at_300_K_cm²": {"HSE06": "under 1e-24", "DD-r²SCAN": "under 1e-24", "HISS": "under 1e-24"}, "in_HSE06": {"coupling_eV_per_u½Å": 0.0077, "coupling_taken_at": "Al_Si–Be_Si(0)", "Sommerfeld_factor_at_300_K": 1.0}}, "hole_capture": {"reaction": "Al_Si–Be_Si(-1) + h⁺ → Al_Si–Be_Si(0)", "centre": "attractive", "energy_released_eV": {"HSE06": 0.28, "DD-r²SCAN": 0.39, "HISS": 0.45}, "barrier_rests_on_an_extended_curve_in": "HSE06, DD-r²SCAN and HISS", "barrier_on_the_curves_eV": {"HSE06": 0.0, "DD-r²SCAN": 0.02, "HISS": 0.01}, "Marcus's_barrier_eV": {"HSE06": 0.0, "DD-r²SCAN": 0.0, "HISS": 0.0}, "absorbed_light_that_frees_the_carrier_eV": {"HSE06": 0.63, "DD-r²SCAN": 0.75, "HISS": 0.95}, "doubts_on_the_cross_section": "A value over 2.6e-14 cm² passes what s-wave scattering allows at 300 K, so it only shows that the capture is very fast.", "direct_multiphonon_cross_section_at_300_K_cm²": {"HSE06": 1.5e-12, "DD-r²SCAN": 1.2e-12, "HISS": 1.8e-12}, "its_range_among_the_hybrids_in_decades": 0.2, "in_HSE06": {"coupling_eV_per_u½Å": 0.16, "coupling_taken_at": "Al_Si–Be_Si(0)", "Sommerfeld_factor_at_300_K": 13.0, "coefficient_at_300_K_cm³_per_s": 1.4e-05, "cross_section_cm²": {"150 K": 3.1e-12, "450 K": 9.8e-13}, "its_activation_energy_near_300_K_eV": -0.03}}, "agreement_between_methods": {"the_level_lies": {"in the gap's lower half": "HSE06, DD-r²SCAN and HISS"}, "the_lower_barrier_on_the_curves_is": {"the hole's": "HSE06, DD-r²SCAN and HISS"}, "the_electron's_capture_is": {"inverted": "HSE06, DD-r²SCAN and HISS"}, "the_hole's_capture_is": {"inverted": "HSE06 and DD-r²SCAN", "not inverted": "HISS"}, "range_of_λ_among_the_hybrids_as_percent_of_its_mean": 59}, "atoms_in_HSE06": {"orbital_that_takes_the_carrier": "By Löwdin's projections at x = 0.5 and one k-point, which can make like atoms differ, it has 36% on C7 (mostly p), 13% on C2 (mostly p) and 5% on C8 (mostly p), and 7% on the half of the atoms that is furthest from the defect.", "bonds_and_near_distances_that_change_most_Å_from_0_to_-1": ["C7–Be1 2.198 → 1.894", "C6–Be1 2.060 → 2.199", "C2–Be1 1.766 → 1.849", "C2–Al1 2.095 → 2.016", "C1–Be1 1.745 → 1.770", "C2–Si1 1.866 → 1.849"], "columns": "atom | place at x = 0, in Å from the defect's middle | move to x = 1, in Å | moments at x = 0 and 1, in μB | Bader charges likewise", "nearest_atoms": ["Al1 | -0.73 1.24 -0.07 | 0.02 -0.01 0.00 | 0.04 0.06 | 2.35 2.36", "Be1 | 0.73 -1.24 0.07 | 0.20 -0.07 -0.03 | 0.05 0.11 | 1.63 1.64", "C1 | 0.82 -1.40 1.81 | 0.01 0.01 0.00 | 0.02 0.05 | -2.85 -2.88", "C2 | 0.98 0.28 -0.80 | -0.03 0.06 0.01 | 0.27 0.38 | -2.52 -2.55", "C3 | -2.32 0.34 -0.77 | -0.01 0.00 0.00 | 0.01 0.01 | -2.91 -2.92", "C4 | -0.70 1.27 1.89 | 0.00 0.00 0.00 | 0.01 0.01 | -2.90 -2.91", "C5 | -0.69 3.11 -0.77 | -0.01 0.00 0.01 | 0.04 0.06 | -2.83 -2.85", "C6 | -0.80 -2.33 -0.77 | -0.03 -0.01 -0.01 | 0.37 0.44 | -2.45 -2.39", "C7 | 2.46 -2.30 -0.78 | -0.09 0.04 0.04 | -0.21 0.20 | -2.31 -2.70", "Si1 | 2.39 1.26 -0.10 | -0.01 0.00 -0.01 | 0.03 0.04 | 2.84 2.85", "C8 | 3.90 -4.93 -0.73 | -0.01 0.00 0.00 | -0.02 0.03 | -2.79 -2.84"]}, "curves_in_HSE06": {"columns": "x | Q in u½Å | the cell's energy in eV above its own minimum, of Al_Si–Be_Si(0) | of Al_Si–Be_Si(-1). Brackets mark a point that the curve leaves out, as one charge's electrons are changing their state there or before it, and a dash one that wasn't obtained.", "points": ["-3.35 | -3.12 | 2.679 | (3.991)", "-2.44 | -2.27 | 1.384 | (2.359)", "-1.62 | -1.51 | 0.610 | (1.389)", "-0.84 | -0.78 | 0.160 | (0.762)", "0.00 | 0.00 | 0.000 | 0.253", "0.25 | 0.23 | 0.012 | 0.149", "0.50 | 0.46 | 0.047 | 0.070", "0.75 | 0.70 | 0.097 | 0.019", "1.00 | 0.93 | (0.142) | 0.000", "1.69 | 1.57 | (0.350) | 0.200", "2.15 | 2.00 | – | 0.679", "2.54 | 2.36 | – | 1.480", "2.88 | 2.67 | – | 2.675"]}, "host_crystal": {"primitive_cell_Å": ["3.0779 0.0000 0.0000", "-1.5390 2.6655 0.0000", "0.0000 0.0000 10.0772"], "supercell_matrix": [[0, 4, 0], [2, -1, -1], [-5, -2, 0]], "nearest_image_Å": 12.3, "means_over_directions_in_r²SCAN": {"optical_permittivity": 6.64, "static_permittivity": 10.0, "mean_longitudinal_optical_phonon_meV": 121}, "masses_of_one_band_and_valley_in_HSE06": {"electron": {"density_of_states": 0.35, "harmonic_mean": 0.34}, "hole": {"density_of_states": 1.6, "harmonic_mean": 0.68}}}, "notes_on_the_results": {"notes_with_values_in_HSE06_unless_they_name_another_method": ["In the search for starts Al_Si–Be_Si(0) had another spin within 0.1 eV, so its spin is undecided.", "In the search for starts Al_Si–Be_Si(-1) had another spin within 0.1 eV, so its spin is undecided.", "In HSE06, DD-r²SCAN and HISS Al_Si–Be_Si(-1) changes its electronic state on the way to the conduction band, probably as its remaining hole hops to the carrier's atom. Its curve is extended from before that change.", "In r²SCAN a carrier spread over the cell on relaxing, so there are no values."]}, "run_times": ["HSE06 relaxation and search for lower electronic states in our DFT code, 3 runs (160 atoms): 24 to 42 s each on one H100.", "HSE06 in our DFT code: both charges' relaxations, the points of both curves, and the searches for lower electronic states (160 atoms): 271 s on one H100.", "HSE06 relaxation of the perfect supercell, and band edges in the primitive cell, in our DFT code (160 atoms): 12 s on one H200.", "HSE06 electron–phonon couplings with the band edges in our DFT code (160 atoms): 144 s on one H100.", "DD-r²SCAN in our DFT code: both charges' relaxations, the points of both curves, and the searches for lower electronic states (160 atoms): 306 s on one H100.", "DD-r²SCAN relaxation of the perfect supercell, and band edges in the primitive cell, in our DFT code (160 atoms): 15 s on one H100.", "HISS in our DFT code: both charges' relaxations, the points of both curves, and the searches for lower electronic states (160 atoms): 280 s on one H100.", "HISS relaxation of the perfect supercell, and band edges in the primitive cell, in our DFT code (160 atoms): 33 s on one H200.", "r²SCAN in our DFT code: both charges' relaxations, the points of both curves, and the searches for lower electronic states (160 atoms): 1,483 s on 32 vCPUs (AMD EPYC 9755).", "r²SCAN relaxation of the perfect supercell, and band edges in the primitive cell, in our DFT code (160 atoms): 17 s on 32 vCPUs (AMD EPYC)."]}